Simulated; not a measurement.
{"formula": "ZrCo2", "space_group": "Fd-3m", "property": "shifts of the vibrations at Γ with pressure", "method": {"name": "harmonic modes at Γ, from force constants by displacements in r²SCAN, in cells with 2% less and more volume, with the shape and atoms relaxed, in the same magnetic order", "program": "The DFT code, with our own scripts for the modes and their slopes", "known_error": "In our only test on a metal, Sb, the slope was nearly twice the measured one, while in 14 insulators without moments, half of 62 measured slopes, all under 10 cm⁻¹ per GPa, were met within 0.4."}, "notes": ["A Grüneisen parameter is −d ln ν/d ln V, and a slope is that times the frequency over the bulk modulus, both at zero pressure and 0 K.", "In our tests, two codes' Grüneisen parameters differed by up to 0.15 for lines above 170 cm⁻¹, and mostly by up to 0.4 for those from 90 to 150, and none under 90 was compared. For a line near 90 cm⁻¹ that pressure softens fast, they were −5.9 and −4.4.", "In our tests on 20 non-magnetic metals in r²SCAN, 1.5 times the k-points along each axis changed the highest line's Grüneisen parameter by 3% or less in 18, and by 10 and 14% in the other two.", "The k-points can move a metal's low modes far: in our tests a denser mesh raised one by half in one metal, and made a large imaginary one real in another.", "The remaining notes are on the crystal's structure and ground state.", "r²SCAN puts the magnetic metals Cr, Fe and Co too low in energy beside many of their compounds, so one that has been made can seem unstable, most of all where that element is among its competing phases.", "r²SCAN can give a metal moments that are too large, or that the real one lacks, and can choose the wrong order."], "caution": "Some of these results are doubtful; see the notes after them.", "values": {"highest_mode_slope_cm-1_per_GPa": 4.0, "highest_mode_gruneisen_parameter": 2.03, "least_gruneisen_parameter_of_modes_from_50_cm-1": 0.9, "modes": [{"frequency_cm-1": 123, "symmetry": "T1u", "allowed_in": "infrared", "gruneisen_parameter": 2.0, "slope_cm-1_per_GPa": 1.5, "kinetic_energy_and_motion": "Co 53%, Zr 47%"}, {"frequency_cm-1": 156, "symmetry": "T2u", "allowed_in": "neither Raman nor infrared", "gruneisen_parameter": 0.9, "slope_cm-1_per_GPa": 0.9, "kinetic_energy_and_motion": "Co 100%"}, {"frequency_cm-1": 168, "symmetry": "T2g", "allowed_in": "Raman", "gruneisen_parameter": 1.6, "slope_cm-1_per_GPa": 1.6, "kinetic_energy_and_motion": "Zr 100%"}, {"frequency_cm-1": 247, "symmetry": "Eu", "allowed_in": "neither Raman nor infrared", "gruneisen_parameter": 1.42, "slope_cm-1_per_GPa": 2.1, "kinetic_energy_and_motion": "Co 100%"}, {"frequency_cm-1": 249, "symmetry": "T1u", "allowed_in": "infrared", "gruneisen_parameter": 1.99, "slope_cm-1_per_GPa": 3.0, "kinetic_energy_and_motion": "Co 91%"}, {"frequency_cm-1": 323, "symmetry": "A2u", "allowed_in": "neither Raman nor infrared", "gruneisen_parameter": 2.03, "slope_cm-1_per_GPa": 4.0, "kinetic_energy_and_motion": "Co 100%"}], "bulk_modulus_GPa": 166}, "measured": ["Measured: bulk modulus 153 GPa."], "structure": {"origin_choice": 2, "cell": {"a": 6.946}, "sites": [["Zr", "8a", 0.125, 0.125, 0.125], ["Co", "16d", 0.5, 0.5, 0.5]], "relaxed_in": "r²SCAN", "starting_structure": "a measured one from the Crystallography Open Database"}, "ground_state": {"method": "r²SCAN", "program": "dft", "energy_above_hull_meV_per_atom": 34, "magnetic_order": "ferromagnetic"}, "notes_on_the_results": {"notes": ["If it's really a metal, free electrons largely hide the infrared lines.", "A separate calculation of its harmonic spectrum, by frozen waves, found no imaginary mode at its own wavevectors."]}, "run_times": {"this_property": ["r²SCAN relaxation in a fixed cell, 3 runs (6 atoms, 1,024 k-points, spin-polarised, 1 step): 6 s each on 16 vCPUs (AMD EPYC), summing to 18 s.", "r²SCAN finite-difference Γ-point phonons with their ground state, 3 runs (6 atoms, 1,024 k-points, spin-polarised): 84 s to 2.3 min each on 16 vCPUs (Intel Xeon), summing to 5.5 min.", "Together these used 94 vCPU-minutes."]}}